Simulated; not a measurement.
{"formula": "Ba2GaSbO6", "space_group": "Fm-3m", "property": "spin–orbit splittings at the band edges", "method": {"name": "r²SCAN with spin–orbit coupling", "program": "dft", "known_error": "In our tests on 11 semiconductors with no atom heavier than tellurium, r²SCAN's split-off energies were typically 5% under the measured ones (in Carrier and Wei, arXiv:cond-mat/0403409), while its gaps are usually too narrow, and its spin splittings have had only one test against measurement (Sakano et al., arXiv:1205.3005)."}, "notes": ["The bands, and so the gap, were made self-consistent with spin–orbit coupling, with no atom moved.", "The crystal has an inversion, which with time reversal keeps every level twofold, so no band's spins are split.", "The remaining notes are on the crystal's structure and ground state.", "The gap in r²SCAN is typically 20 to 30% too narrow, by our tests."], "values": {"r²SCAN_gap_without_the_coupling_eV": 1.15, "r²SCAN_gap_with_the_coupling_eV": 1.15, "valence_top_at": "Γ", "conduction_bottom_at": "Γ", "valence_split_off_energy_eV": 0.018, "valence_spin_splitting_meV": 0, "valence_spin_splitting_coefficient_α_eV_Å": 0, "conduction_spin_splitting_meV": 0, "conduction_spin_splitting_coefficient_α_eV_Å": 0}, "structure": {"cell": {"a": 8.059}, "sites": [["Ba", "8c", 0.25, 0.25, 0.25], ["Ga", "4a", 0, 0, 0], ["Sb", "4b", 0.5, 0.5, 0.5], ["O", "24e", 0.2513, 0, 0]], "relaxed_in": "r²SCAN", "starting_structure": "a calculated one from the Alexandria database"}, "ground_state": {"method": "r²SCAN", "program": "dft", "energy_above_hull_meV_per_atom": 0, "magnetic_order": "none"}, "notes_on_the_results": {"notes": ["Without the coupling, the valence edge at Γ is a threefold level. With it, the edge there is fourfold, counting spins, and a twofold level lies 18 meV lower, which is the split-off energy.", "Without the coupling, the conduction edge isn't a threefold level that lies clear of the other bands, so it gets no split-off energy."]}, "run_times": {"this_property": ["r²SCAN+SOC single point with band energies (10 atoms, 4×4×4 k-mesh, with a search for the band edges over many further k-points): 6 s on 16 vCPUs (AMD EPYC)."]}}